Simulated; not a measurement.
{"formula": "CaSc4Te6", "space_group": "Cmcm", "property": "plasma frequency and Fermi velocity", "method": {"name": "r²SCAN+rVV10", "program": "The DFT code and BoltzTraP2 26.3.1", "known_error": "In our tests on 28 metals, its plasma frequencies missed the measured ones by 13% in the median and were mostly too high, most of all in the magnets Fe and FeSn, at 1.7 and 2.6 times the measured."}, "notes": ["BoltzTraP2 interpolated the bands from 1251 irreducible k-points. The sums over the Fermi surface are at 300 K, without spin–orbit coupling. The plasma frequency is Drude's, unscreened. All electrons are taken to have one mean free path λ, which isn't calculated. Correlations that make electrons heavier are left out."], "values": {"plasma_frequency_eV": 2.29, "rms_fermi_velocity_1e5_m_per_s": 3.44, "resistivity_times_mean_free_path_1e-16_ohm_m2": 34.4, "lowest_plasma_frequency_eV": 0.65, "highest_plasma_frequency_eV": 2.88, "resistivity_times_mean_free_path_along_best_axis_1e-16_ohm_m2": 22.6, "resistivity_times_mean_free_path_along_worst_axis_1e-16_ohm_m2": 271}, "structure": {"cell": {"a": 4.156, "b": 13.687, "c": 21.507}, "sites": [["Ca", "4c", 0, 0.1568, 0.25], ["Sc", "8f", 0, 0.091, 0.6268], ["Sc", "8f", 0, 0.3594, 0.5378], ["Te", "4a", 0, 0, 0], ["Te", "4c", 0, 0.8265, 0.25], ["Te", "8f", 0, 0.2704, 0.0867], ["Te", "8f", 0, 0.4525, 0.6595]], "relaxed_in": "r²SCAN+rVV10", "starting_structure": "a calculated one from the Alexandria database"}, "ground_state": {"method": "r²SCAN+rVV10", "program": "dft", "energy_above_hull_meV_per_atom": 63, "magnetic_order": "none"}, "notes_on_the_results": {"notes": ["The plasma frequency is 2.88 eV along a, 2.64 along b and 0.65 along c, with a root mean square of 2.29. On their own k-mesh, these sums have 0.47 states per eV and atom at the Fermi level.", "The resistivity times λ is 22.6 × 10⁻¹⁶ Ω m² along a, 25.6 along b and 271 along c, with a harmonic mean of 34.4."]}, "run_times": {"this_property": ["r²SCAN+rVV10 single point with band energies, 10 runs (22 atoms, 80 k-points): from 33 s (bands at 44 k-points) to 4.0 min (bands at 625 k-points) on 16 vCPUs, summing to 13 min.", "BoltzTraP2, band interpolation and Boltzmann transport, 5 runs (22 atoms, 9 bands): from 3 s (44 irreducible k-points) to 12 s (1,251 irreducible k-points) on 4 vCPUs (AMD EPYC), summing to 29 s.", "Together these used 3.6 vCPU-hours."]}}